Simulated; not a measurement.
{"formula": "RbReH2Cl8", "space_group": "P-1", "property": "Bader charges", "method": {"name": "r²SCAN+rVV10, with Bader's analysis of the density", "program": "our DFT code", "known_error": "In our tests on over 100 crystals, our DFT code's and VASP's mean charges of an element differed by 0.01 e in the median, and by about 0.3 e at most, in perchlorates, where our DFT code's match a calculation with all the electrons."}, "notes": ["Sites are numbered by element in the order of the structure's list, and are given only where an element's atoms differ by 0.05 e or more.", "A Bader charge is not an oxidation state: in a salt it's usually smaller, and in an alloy it also counts how the atoms share the space.", "Our own script averages the atoms' charges, and gives any maximum of the density on a bond between two like atoms of a non-metal or metalloid to those atoms.", "The values leave out spin–orbit coupling.", "The remaining notes are on the crystal's structure and ground state.", "Without a U, the gap in r²SCAN+rVV10 of a compound with moments on an open d shell can be several times too narrow.", "The magnetic orders were compared without spin–orbit coupling, which is strong on Re, and can change which is lowest.", "r²SCAN+rVV10 can choose the wrong magnetic order, or give one to a crystal that really has none."], "caution": "The crystal's structure or ground state is in some doubt; see the notes after the results.", "structure": {"cell": {"a": 6.012, "b": 6.017, "c": 8.885, "alpha": 76.97, "beta": 77.71, "gamma": 78}, "sites": [["Rb", "1a", 0, 0, 0], ["Re", "1b", 0, 0, 0.5], ["H", "2i", 0.4733, 0.7069, 0.2711], ["Cl", "2i", 0.0812, 0.2547, 0.6309], ["Cl", "2i", 0.1662, 0.2126, 0.2629], ["Cl", "2i", 0.3538, 0.7709, 0.5243], ["Cl", "2i", 0.5319, 0.6897, 0.1238]], "relaxed_in": "r²SCAN+rVV10", "starting_structure": "a calculated one from the Alexandria database"}, "values": {"mean_charges_e": {"Rb": 0.89, "Re": 2.0, "H": 0.36, "Cl": -0.45}, "charges_of_unlike_sites_e": {"Cl1": -0.46, "Cl2": -0.52, "Cl3": -0.44, "Cl4": -0.39}, "mean_basin_volumes_Å3": {"Rb": 28.5, "Re": 12.3, "H": 3.7, "Cl": 30.0}}, "ground_state": {"method": "r²SCAN+rVV10", "program": "our DFT code", "energy_above_hull_meV_per_atom": 30, "magnetic_order": "ferromagnetic", "kind_of_order_is_decided_in_this_method": false}, "notes_on_the_results": {"notes": ["The basins leave out 4% of the cell, where the density is under 0.001 electrons per bohr³.", "The remaining notes are on the crystal's structure and ground state.", "The magnetic order is undecided, since the lowest states are too close to rank with confidence."]}, "run_times": {"this_property": ["Our DFT code, r²SCAN+rVV10 single point with Bader charges (12 atoms, 144 k-points, spin-polarised): 66 s on 16 vCPUs (Intel Xeon)."]}}